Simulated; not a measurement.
{"formula": "YScGa6", "space_group": "P4/mmm", "property": "relaxed structure and formation energy", "method": {"name": "r²SCAN", "program": "dft", "known_error": "On alloys and other crystals with few anions or none in our tests, it missed measured formation enthalpies by 0.05 eV per atom and volumes by 1.5% on average. Its competing phases and elements may have used any of our builds. Put on one zero, their energies agreed within 0.13 meV per atom in nine of ten, but about one magnetic run in fifty ended in another state."}, "notes": ["A learned potential took the relaxation's first steps, and DFT finished it. No distortion of lower symmetry was looked for, except any that an order of spins or orbitals brings, so the crystal may be unstable against one.", "The hull is built from a list of measured and predicted phases of these elements, in the same method. Most of those were relaxed by a learned potential and then loosely by DFT, which in a few left the potential's cell as it was.", "In our tests the cohesive energies of 22 transition metals missed by 0.4 eV per atom on average, and a compound carries its elements' errors in proportion.", "The states at the Fermi level are averaged over about 0.1 eV.", "A label such as Ga1 counts that element's sites, in the structure's order.", "The formation energy is relative to hcp Y (ferromagnetic in r²SCAN, unlike the real metal; the moments lower that metal by about 40 meV per Y atom), hcp Sc (ferromagnetic in r²SCAN, unlike the real metal; the moments lower that metal by about 40 meV per Sc atom) and α-Ga.", "Our list of phases has no other structure of this formula, so none was compared."], "structure": {"cell": {"a": 4.166, "c": 8.305}, "sites": [["Y", "1a", 0, 0, 0], ["Sc", "1b", 0, 0, 0.5], ["Ga", "1c", 0.5, 0.5, 0], ["Ga", "1d", 0.5, 0.5, 0.5], ["Ga", "4i", 0, 0.5, 0.26]], "relaxed_in": "r²SCAN", "before_relaxation": {"source": "a calculated one from the Alexandria database", "space_group": "P4/mmm", "cell": {"a": 4.202, "c": 8.391}, "sites": [["Y", "1a", 0, 0, 0], ["Sc", "1b", 0, 0, 0.5], ["Ga", "1c", 0.5, 0.5, 0], ["Ga", "1d", 0.5, 0.5, 0.5], ["Ga", "4i", 0, 0.5, 0.2594]]}}, "values": {"formation_energy_eV_per_atom": -0.52, "energy_above_hull_meV_per_atom": 31, "cohesive_energy_eV_per_atom": 3.67, "band_gap_eV": 0.0, "states_at_fermi_level_per_eV_per_atom": 0.43, "unenhanced_sommerfeld_coefficient_mJ_per_K2_per_mol_of_atoms": 1.01, "density_g_per_cm3": 6.36, "volume_Å3_per_atom": 18.02, "magnetic_order": "none", "dimensions_of_bonding": 3, "is_polar": false, "nearest_neighbours_Å": {"Ga–Ga": 2.88, "Sc–Ga": 2.88, "Y–Ga": 2.95}, "neighbours": {"Y": "12 Ga (4 at 2.95 and 8 at 3.00 Å) [cuboctahedron]", "Sc": "12 Ga (8 at 2.88 and 4 at 2.95 Å) [cuboctahedron]", "Ga1": "4 Y at 2.95 Å and 8 Ga at 3.00 Å [cuboctahedron]", "Ga2": "8 Ga at 2.88 Å and 4 Sc at 2.95 Å [cuboctahedron]", "Ga3": "2 Sc at 2.88 Å, 8 Ga (2 at 2.88, 4 at 2.95 and 2 at 3.00 Å) and 2 Y at 3.00 Å [cuboctahedron]"}, "lowest_mixture_of_other_formulas": [{"formula": "ScGa3", "space_group": "Pm-3m", "share_of_atoms": 0.5, "formation_energy_eV_per_atom": -0.513, "structure_is_from": "the Materials Project"}, {"formula": "Y3Ga8", "space_group": "C2/m", "share_of_atoms": 0.412, "formation_energy_eV_per_atom": -0.64, "structure_is_by_analogy": true}, {"formula": "YGa6", "space_group": "P4/nbm", "share_of_atoms": 0.087, "formation_energy_eV_per_atom": -0.345, "structure_is_from": "the Materials Project"}], "energy_above_that_mixture_meV_per_atom": 31}, "notes_on_the_results": {"notes": ["The relaxed crystal is itself among the listed phases, one from Alexandria.", "No moments survive from a start with parallel spins."]}, "run_times": {"relaxation_and_ground_state": ["The learned potential PET-MAD, first guess at the structure, which DFT may not use (8 atoms): 12 s on 4 vCPUs (AMD EPYC).", "r²SCAN single point, 4 runs (8 atoms): from 7 s (216 k-points, light settings) to 14 s (576 k-points) on 4 vCPUs (AMD EPYC), summing to 41 s.", "r²SCAN relaxation (8 atoms, 294 k-points, 5 steps): 19 s on 4 vCPUs (AMD EPYC).", "r²SCAN relaxation (8 atoms, 576 k-points, 4 steps): 8 s on 16 vCPUs (AMD EPYC).", "r²SCAN single point with band energies (8 atoms, 294 k-points, bands at 160 k-points): 13 s on 4 vCPUs (AMD EPYC).", "Together these used 7.8 vCPU-minutes."]}}